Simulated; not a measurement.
{"formula": "Rb(O2)3F2", "space_group": "C2/m", "property": "band gap", "method": {"name": "HSE06, without phonons or spin–orbit coupling", "program": "dft", "known_error": "We have no test on such magnets, and in our tests on 44 magnetic insulators of 3d metals HSE06 missed the measured gap by 0.7 eV on average."}, "notes": ["Whether the gap is direct is judged in the zone of the magnetic cell, which is twice as large as the crystal's primitive cell and folds its bands.", "The remaining notes are on the crystal's structure and ground state.", "r²SCAN+rVV10 can give a metal moments that are too large, or that the real one lacks, and can choose the wrong order."], "caution": "The crystal's structure or ground state is in some doubt; see the notes after the results.", "values": {"band_gap_eV": 0.09, "gap_type": "direct", "least_direct_gap_eV": 0.09, "sizes_of_the_largest_moments_within_atomic_spheres_μB": {"O": 0.55, "F": 0.34}}, "structure": {"cell": {"a": 7.083, "b": 4.416, "c": 9.27, "beta": 100.84}, "sites": [["Rb", "2a", 0, 0, 0], ["O", "4i", 0.0852, 0, 0.5009], ["O", "4i", 0.3793, 0, 0.3105], ["O", "4i", 0.4499, 0, 0.6715], ["F", "4i", 0.2963, 0, 0.8633]], "relaxed_in": "r²SCAN+rVV10", "starting_structure": "a calculated one from the Alexandria database"}, "ground_state": {"method": "r²SCAN+rVV10", "program": "dft", "energy_above_hull_meV_per_atom": 76, "band_gap_eV": 0.0, "magnetic_order": "antiferromagnetic", "kind_of_order_is_decided_in_this_method": false}, "notes_on_the_results": {"notes": ["The remaining notes are on the crystal's structure and ground state.", "The crystal's relaxation began in space group P-1 with 9 atoms in the primitive cell, and ended within 0.03 Å of the higher symmetry of space group C2/m.", "The magnetic order is undecided, since the lowest states are too close to rank with confidence.", "The crystal's O₂ or O₃ groups have unpaired electrons, which r²SCAN+rVV10 spreads into a band. The superoxides of K, Rb and Cs are really insulators (Kováčik et al., 2012, arXiv:1206.1423), and this crystal may well be one too."]}, "run_times": {"this_property": ["HSE06 single point with band energies, 2 runs (18 atoms, 64 k-points, spin-polarised): 45 s (bands at 5 k-points) and 50 s (bands at 7 k-points) on 32 vCPUs (Intel Xeon)."]}}